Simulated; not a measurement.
{"formula": "Y3Ag3SnS8", "space_group": "R-3m", "property": "electric field gradients and quadrupole couplings", "method": {"name": "r²SCAN", "program": "dft", "known_error": "In our tests on 74 crystals, 83 quadrupole couplings of various elements lay typically 10% from the measured ones, and within 25% four times in five, though small ones can be far off."}, "notes": ["The gradients are for atoms at rest. Vzz is the tensor's principal value of largest size. A coupling is the size of eQVzz/h, for the isotope's tabulated quadrupole moment Q (Stone, IAEA, INDC(NDS)-0833, 2021). A site's number counts its element's sites in the structure's order.", "Spin–orbit coupling is left out, which can move the gradients at and beside Sn. In our tests it moved some heavy elements' by next to nothing, and Bi's in Bi₂Se₃ by over half.", "The remaining notes are on the crystal's structure and ground state.", "r²SCAN puts Cu's and Ag's filled d levels too high, so such a compound's gap is typically 0.6 to 1.1 eV too narrow, and can close."], "structure": {"cell": {"a": 7.89, "c": 18.86}, "sites": [["Ag", "9d", 0.5, 0, 0.5], ["Y", "9e", 0.5, 0, 0], ["Sn", "3a", 0, 0, 0], ["S", "6c", 0, 0, 0.2554], ["S", "18h", 0.1564, 0.8436, 0.0779]], "relaxed_in": "r²SCAN", "starting_structure": "a calculated one from the Alexandria database"}, "values": {"sites": {"Ag": {"Vzz_1e21_V_per_m2": 1.55, "asymmetry": 0.31}, "Y": {"Vzz_1e21_V_per_m2": 4.22, "asymmetry": 0.36}, "Sn": {"Vzz_1e21_V_per_m2": -1.55, "asymmetry": 0.0}, "S1": {"Vzz_1e21_V_per_m2": 0.46, "asymmetry": 0.0, "Vzz_axis": "along c", "isotope": "33S", "quadrupole_coupling_size_MHz": 0.774, "highest_NQR_line_MHz": 0.387}, "S2": {"Vzz_1e21_V_per_m2": 6.55, "asymmetry": 0.03, "Vzz_axis": "towards a neighbouring Sn", "isotope": "33S", "quadrupole_coupling_size_MHz": 11.0, "highest_NQR_line_MHz": 5.5}}}, "ground_state": {"method": "r²SCAN", "program": "dft", "energy_above_hull_meV_per_atom": 43, "magnetic_order": "none"}, "notes_on_the_results": {"notes": ["By Löwdin's projections, S1's p orbital along the axis of Vzz holds 1.63 electrons, and the two across it 1.63 each on average; S2's p orbital along the axis of Vzz holds 1.48 electrons, and the two across it 1.68 each on average. These counts move charge from anions to cations, so they compare only between sites with like neighbours, and to about 0.03 electron. In our tests an imbalance of under 0.2 electron followed the gradient poorly."]}, "run_times": {"this_property": ["r²SCAN single point with electric field gradients (15 atoms, 5×5×5 k-mesh): 12 s on 4 vCPUs (AMD EPYC).", "r²SCAN single point (15 atoms, 5×5×5 k-mesh): 20 s on 4 vCPUs (AMD EPYC).", "Together these used 2.1 vCPU-minutes."]}}